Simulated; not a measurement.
{"property": "binding energies and charge levels of a defect pair", "host": "bulk 2H-MoS₂", "formula": "MoS2", "space_group": "P6_3/mmc", "defect": "a vacancy of S next to an interstitial H", "symbol": "v_S–H_i", "method": "The defects' values and the gaps are calculated by DFT, and not measured. The main ones are the hybrid HSE06's, with r²SCAN's beside them where those were obtained. The program is the DFT code (and for some runs version 0.2.0), a plane-wave PAW code, at 420 eV, with one mean-value k-point in each supercell. In every functional the cell is held at the measured lattice, and the host's sites and the distances between them are r²SCAN's. At each charge r²SCAN relaxed many starts in the small cell (sites, bonds made or broken, spins and random moves), and the best of those in the main cell. HSE06 then relaxed the best few at the charges that might be stable, with further starts where a carrier might settle on one atom. Charged cells have Kumagai and Oba's correction (Phys. Rev. B 89, 195205), by our own code, with the static permittivity. Band edges are the perfect crystal's in the same functional, a hybrid's from a coarse mesh plus r²SCAN's change to a fine one, and they aren't shifted to the measured gap. As a check of the size, r²SCAN's lowest structures were relaxed again in the large cell. There is no spin–orbit coupling, dispersion term or vibrational energy. Each run's spin is collinear and fixed. Open shells with no net spin were tried only on dangling bonds in a covalent crystal, or where some moments had turned over by themselves. Holes on separate anions were mostly tried only with parallel spins, so their net spin is undecided.", "known_error": "Against 60 measured levels of pairs, most of them in Si and none a deep one in an oxide, this method's HSE06 missed by 0.09 eV on average and by at most 0.42, so close levels or spins may be in the wrong order, and 14 of the 60 came out metastable or at or beyond a band's edge. Against 18 measured binding energies HSE06 missed by 0.21 eV on average and by at most 0.74, nearly always binding too strongly. Other functionals' values weren't checked against measurements. Levels in wide-gap oxides and nitrides are probably less sure, since they move with the share of exact exchange. The large cell moved about 95% of r²SCAN's levels and bindings by 0.09 eV or less, though it tends to move a layered host's further. Searching 61 defects again, with three times the random moves, found a lower state in HSE06 for 5 of them, by 0.2 to 0.5 eV, and at 7 of 183 stable charges.", "definitions": "The two parts are nearest neighbours of their kinds of site, and an interstitial lies beside its partner or on an atom beside it. A binding energy is the separate parts' energy less the pair's, so it's positive where they attract. At a fixed charge the parts share it in the cheapest way that their counted states allow, which may leave a hole (h⁺) or an electron (e⁻) to the crystal. At a given Fermi level each has its own stable charge, and electrons come and go at that level. A neutral defect is the lowest of its neutral state and its charged ones with their carriers given to the crystal, at the band's edge or self-trapped. Each charge has the lowest sites, shape and spin that were found for it, so a level may join states on unlike sites. Levels are thermodynamic. Stable charges, structures and unlabelled values are HSE06's. A level at or just beyond an edge is of a localised state, and may lie inside the real gap, above all where HSE06's is too narrow. Another functional's values are for the same charges, from its own valence band, and may lie outside its own gap. They're left out where no such state was obtained in it, or its lowest isn't counted. A state isn't counted if a carrier has over 30% of its weight spread on the far half of the atoms, so shallow, hydrogen-like levels are missing, and such a donor or acceptor shows as charged across the gap. Nor is one in which the host breaks down at an extreme charge, by joining its anions with more holes than the parts bring or by further atoms leaving their sites, though most that have a milder charge's shape do count, as do most pairs with v_O at +2. Such states weren't searched in full. A state's energy is its cell's less the perfect cell's, with its electrons exchanged at the valence band's top and no reservoir for its atoms. Its nearest atoms are in Å from its middle. An atom's moment is the spin in its share of the cell, which can be a neighbour's dangling bond's. A small v is a vacancy.", "notes_with_values_in_HSE06_unless_they_name_another_method": [], "band_gap_eV": {"HSE06": 1.44, "r2SCAN": 1.0}, "binding_energies": {"at_fixed_charge": [{"reaction": "v_S(0) + H_i(+1) → v_S–H_i(+1)", "binding_eV": {"HSE06": 1.23, "r2SCAN": 1.28, "r2SCAN_in_the_large_cell": 1.3}}, {"reaction": "v_S(-1) + H_i(+1) → v_S–H_i(0)", "binding_eV": {"HSE06": 1.88, "r2SCAN": 1.92, "r2SCAN_in_the_large_cell": 1.89}}, {"reaction": "v_S(-1) + H_i(0) → v_S–H_i(-1)", "binding_eV": {"HSE06": 2.15, "r2SCAN": 2.08, "r2SCAN_in_the_large_cell": 2.07}}], "by_fermi_level_in_HSE06": [{"fermi_level": "the valence band's top", "reaction": "v_S(0) + H_i(+1) → v_S–H_i(+1)", "binding_eV": {"HSE06": 1.23}}, {"fermi_level": "mid-gap", "reaction": "v_S(0) + H_i(+1) + 2 e⁻ → v_S–H_i(-1)", "binding_eV": {"HSE06": 1.86}}, {"fermi_level": "the conduction band's bottom", "reaction": "v_S(-2) + H_i(-1) → v_S–H_i(-1) + 2 e⁻", "binding_eV": {"HSE06": 1.88}}], "between_neutral_defects_in_HSE06": {"binding_eV": {"HSE06": 2.04}, "with_their_carriers_in_the_crystal": []}}, "stable_charges_in_HSE06": [1, 0, -1], "charge_transition_levels": [{"transition": "(+1/0)", "above_valence_band_eV": {"HSE06": 0.13, "r2SCAN": -0.01, "r2SCAN_in_the_large_cell": 0.01}, "below_conduction_band_in_HSE06_eV": 1.31}, {"transition": "(0/-1)", "above_valence_band_eV": {"HSE06": 0.68, "r2SCAN": 0.5, "r2SCAN_in_the_large_cell": 0.47}, "below_conduction_band_in_HSE06_eV": 0.76}], "parts_alone": {"v_S": {"stable_charges_in_HSE06": [0, -1, -2], "charge_transition_levels": [{"transition": "(0/-1)", "above_valence_band_eV": {"HSE06": 0.78, "r2SCAN": 0.63, "r2SCAN_in_the_large_cell": 0.61}, "below_conduction_band_in_HSE06_eV": 0.66}, {"transition": "(-1/-2)", "above_valence_band_eV": {"HSE06": 1.41, "r2SCAN": 1.2, "r2SCAN_in_the_large_cell": 1.13}, "below_conduction_band_in_HSE06_eV": 0.02}]}, "H_i": {"stable_charges_in_HSE06": [1, 0, -1], "charge_transition_levels": [{"transition": "(+1/0)", "above_valence_band_eV": {"HSE06": 0.95, "r2SCAN": 0.66, "r2SCAN_in_the_large_cell": 0.66}, "below_conduction_band_in_HSE06_eV": 0.49}, {"transition": "(0/-1)", "above_valence_band_eV": {"HSE06": 1.19, "r2SCAN": 0.85, "r2SCAN_in_the_large_cell": 0.83}, "below_conduction_band_in_HSE06_eV": 0.25}]}}, "states": [{"method": "HSE06", "charge": 1, "stable_for_fermi_levels_eV": [0.0, 0.13], "net_spin_μB": 0, "structure": "One H lies between the sites, with 3 Mo at 2.05 Å. A 3-fold site of S is empty, 0.58 Å from the H.", "energy_eV": {"HSE06": 889.061}, "of_which_Kumagai_Oba_correction_eV": 0.044, "nearest_atoms": ["H 0.00 0.00 0.29", "Mo 0.00 -1.79 1.28", "Mo -1.55 0.90 1.28", "Mo 1.55 0.90 1.28", "S 0.00 0.00 2.84", "S 1.56 -2.69 -0.27", "S 1.56 2.70 -0.27", "S 3.12 0.00 -0.27", "S -1.56 -2.70 -0.27", "S -1.56 2.70 -0.27", "S -3.12 0.00 -0.27"]}, {"method": "HSE06", "charge": 0, "stable_for_fermi_levels_eV": [0.13, 0.68], "net_spin_μB": 1, "structure": "One H lies between the sites, with 2 Mo at 1.92 Å. A 3-fold site of S is empty, 0.64 Å from the H. Its largest moments, in μB, are 0.75 on Mo.", "energy_eV": {"HSE06": 889.19}, "of_which_Kumagai_Oba_correction_eV": 0, "nearest_atoms": ["H 0.15 -0.09 -0.27", "Mo 1.41 0.94 -1.30", "Mo -0.11 -1.69 -1.30", "Mo -1.77 1.02 -1.38", "S -0.17 0.10 -2.86", "S 2.98 0.07 0.26", "S 1.43 -2.61 0.26", "S -1.70 -2.59 0.25", "S 1.40 2.77 0.25", "S -3.28 0.10 0.23", "S -1.73 2.78 0.23"], "next_state_found": {"method": "HSE06", "higher_by_eV": {"HSE06": 0.03}, "net_spin_μB": 1, "structure": "One H lies between the sites, with 3 Mo at 2.01 to 2.08 Å. A 3-fold site of S is empty, 0.64 Å from the H. Its largest moments, in μB, are 0.53 on Mo and 0.41 on Mo."}}, {"method": "HSE06", "charge": -1, "stable_for_fermi_levels_eV": [0.68, 1.44], "net_spin_μB": 2, "structure": "One H lies between the sites, with 3 Mo at 2.03 to 2.04 Å. A 3-fold site of S is empty, 0.69 Å from the H. Its largest moments, in μB, are 0.64 on Mo, 0.64 on Mo, 0.63 on Mo and 0.16 on H.", "energy_eV": {"HSE06": 889.866}, "of_which_Kumagai_Oba_correction_eV": 0.225, "nearest_atoms": ["H 0.00 0.00 -0.34", "Mo 0.00 -1.81 -1.28", "Mo -1.57 0.91 -1.27", "Mo 1.57 0.91 -1.27", "S 0.00 0.01 -2.83", "S 1.55 -2.69 0.32", "S -1.55 -2.69 0.32", "S 3.11 0.00 0.32", "S -3.11 0.01 0.32", "S 1.55 2.70 0.32", "S -1.55 2.70 0.32"], "next_state_found": {"method": "HSE06", "higher_by_eV": {"HSE06": 0.32}, "net_spin_μB": 0, "structure": "One H lies between the sites, with 2 Mo at 1.82 to 2.18 Å. A 3-fold site of S is empty, 0.73 Å from the H."}}, {"method": "HSE06", "charge": -2, "stable_for_fermi_levels_eV": null, "net_spin_μB": 1, "structure": "One H lies between the sites, with 3 Mo at 1.87 to 2.19 Å. A 3-fold site of S is empty, 0.73 Å from the H. Its largest moments, in μB, are 0.64 on Mo, 0.37 on Mo and 0.10 on Mo.", "energy_eV": {"HSE06": 891.61}, "of_which_Kumagai_Oba_correction_eV": 0.707}, {"method": "HSE06", "charge": -3, "stable_for_fermi_levels_eV": null, "net_spin_μB": 0, "structure": "One H lies between the sites, with 2 Mo at 1.91 Å. A 3-fold site of S is empty, 0.78 Å from the H.", "energy_eV": {"HSE06": 893.835}, "of_which_Kumagai_Oba_correction_eV": 1.393}], "search": {"charges_tried": [-3, -2, -1, 0, 1, 2, 3], "r2SCAN_relaxations_in_the_small_cell": 378, "r2SCAN_relaxations_in_the_main_cell": 25, "HSE06_relaxations": 9}, "host_crystal": {"lattice": "measured (Physical Review B 65, 0921051, 2002), with the atoms relaxed in r²SCAN", "primitive_cell_Å": ["3.1690 0.0000 0.0000", "-1.5845 2.7444 0.0000", "0.0000 0.0000 12.3240"], "atoms_Å": ["Mo 0.0000 1.8296 3.0810", "Mo 1.5845 0.9148 9.2430", "S 0.0000 1.8296 7.6898", "S 1.5845 0.9148 4.6342", "S 1.5845 0.9148 1.5278", "S 0.0000 1.8296 10.7962"], "static_permittivity_in_r2SCAN_xx_yy_zz": [14.9, 14.9, 6.0], "supercells": {"small": {"atoms": 72, "nearest_image_Å": 11}, "main": {"atoms": 120, "nearest_image_Å": 12.7, "matrix": [[4, 0, 0], [0, -1, -1], [3, 5, 0]], "k_point": [0.23, 0.27, 0.25]}, "large": {"atoms": 240, "nearest_image_Å": 17.6}}}, "run_times": ["search of many r²SCAN relaxations, four at a time, in the small cell, 12 runs (71 to 73 atoms): 1,029 to 2,540 s each on 16 vCPUs (AMD EPYC, Intel Xeon).", "r²SCAN relaxation, in the main cell, 26 runs: 55 to 522 s each on 8 vCPUs (AMD EPYC, Intel Xeon).", "HSE06 band edges, in the primitive cell (6 atoms): 14 s on 32 vCPUs (AMD EPYC).", "r²SCAN band edges, in the primitive cell, 2 runs (6 atoms): 10 s each on 32 vCPUs (AMD EPYC).", "HSE06 relaxation, in the main cell, 10 runs: 6 to 300 s each on one H100.", "r²SCAN relaxation, in the large cell: 50 s on 32 vCPUs (AMD EPYC).", "r²SCAN relaxation, in the large cell, 3 runs: 5 to 10 s each on one H100."]}